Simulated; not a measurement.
{"formula": "La3Ni7Al2", "space_group": "R-3m", "property": "Bader charges", "method": {"name": "r²SCAN, with Bader's analysis of the density", "program": "our DFT code", "known_error": "In our tests on over 100 crystals, our DFT code's and VASP's mean charges of an element differed by 0.01 e in the median, and by about 0.3 e at most, in perchlorates, where our DFT code's match a calculation with all the electrons."}, "notes": ["Sites are numbered by element in the order of the structure's list, and are given only where an element's atoms differ by 0.05 e or more.", "A Bader charge is not an oxidation state: in a salt it's usually smaller, and in an alloy it also counts how the atoms share the space.", "Our own script averages the atoms' charges, and gives any maximum of the density on a bond between two like atoms of a non-metal or metalloid to those atoms.", "Electrons between the atoms, as in an electride, count as an atom's unless the density has a maximum there."], "structure": {"cell": {"a": 5.259, "c": 24.019}, "sites": [["La", "3a", 0, 0, 0], ["La", "6c", 0, 0, 0.143], ["Ni", "3b", 0, 0, 0.5], ["Ni", "18h", 0.1591, 0.8409, 0.4135], ["Al", "6c", 0, 0, 0.3295]], "relaxed_in": "r²SCAN", "starting_structure": "a calculated one from the Alexandria database"}, "values": {"mean_charges_e": {"La": 1.22, "Ni": -0.93, "Al": 1.42}, "charges_of_unlike_sites_e": {"La1": 1.28, "La2": 1.18, "Ni1": -0.54, "Ni2": -0.99}, "mean_basin_volumes_Å3": {"La": 20.2, "Ni": 16.4, "Al": 8.2}}, "ground_state": {"method": "r²SCAN", "program": "our DFT code", "energy_above_hull_meV_per_atom": 35, "magnetic_order": "none"}, "run_times": {"this_property": ["Our DFT code, r²SCAN single point with Bader charges (12 atoms, 500 k-points): 25 s on 4 vCPUs (AMD EPYC)."]}}